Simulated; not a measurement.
{"formula": "TaPtAl", "space_group": "F-43m", "property": "surface energy and band edges", "of": {"face": "(1 1 1)", "terminations": ["Al, with Pt at 0.87 Å beneath it as cut", "Ta, with Pt at 0.87 Å beneath it as cut"]}, "method": {"name": "r²SCAN on a slab", "program": "dft"}, "notes": ["The cut breaks 19.0 Ta–Al (3.02 Å), 6.3 Pt–Al (2.61 Å) and 6.3 Ta–Pt (2.61 Å) bonds per nm², for the two new faces together.", "The slab's two sides differ, so its energy and stress are their means, and any pair of numbers is in the order of the terminations.", "The slab is bare and stoichiometric. A learned potential (PET-OMat) chose its cut.", "The values leave out spin–orbit coupling.", "The remaining notes are on the crystal's structure and ground state.", "In an intermetallic compound, boride, carbide or silicide of a transition metal, the gap in r²SCAN can be too wide as well as too narrow.", "With spin–orbit coupling a gap in r²SCAN is usually too narrow, so it needn't be nearer the real one than the gap without."], "caution": "Some of these results are doubtful; see the notes after them.", "structure": {"cell": {"a": 6.035}, "sites": [["Ta", "4a", 0, 0, 0], ["Pt", "4c", 0.25, 0.25, 0.25], ["Al", "4b", 0.5, 0.5, 0.5]], "relaxed_in": "r²SCAN", "starting_structure": "a calculated one from the Alexandria database", "slab": {"atoms": 18, "thickness_A": 20.9, "surface_cell": {"a": 4.27, "b": 4.27, "gamma": 120.0}}}, "values": {"mean_surface_energy_J_per_m2": null, "ionisation_energy_eV": null, "electron_affinity_eV": null}, "ground_state": {"method": "r²SCAN", "program": "dft", "energy_above_hull_meV_per_atom": 26, "magnetic_order": "none"}, "notes_on_the_results": {"notes": ["As cut, the slab has an electric field inside, from a polar cut or from charge that passes between its sides, and it wasn't relaxed. Another termination of this face needn't have one. Such a field tilts a slab's levels, and makes its energy depend on its thickness. So its figures are unreliable, and none is given as a value."], "on_the_method": {"known_error": "None applies, since it gives no value."}}, "run_times": {"this_property": ["The learned potential PET-OMat, first guess at the structure, which DFT may not use (3 atoms): 8 s on 4 vCPUs (Intel Xeon).", "The learned potential PET-OMat, screening and relaxations of candidate slabs, 4 runs (at most 128 atoms): from 28 s (1 face) to 99 s (7 faces) on 16 vCPUs (AMD EPYC), summing to 3.6 min.", "r²SCAN single point, 11 runs: from 5 s (3 atoms, 490 k-points) to 84 s (3 atoms, 3,627 k-points) on 4 vCPUs, summing to 4.9 min.", "r²SCAN single point, 12 runs: from 15 s (18 atoms, 169 k-points, cell with vacuum) to 2.6 min (36 atoms, 104 k-points, cell with vacuum) on 16 vCPUs, summing to 13 min.", "r²SCAN relaxation in a fixed cell, 6 runs (cell with vacuum): from 18 s (30 atoms, 16 k-points, 6 steps) to 34 s (30 atoms, 54 k-points, 4 steps) on 16 vCPUs, summing to 2.6 min.", "HSE06 single point with band energies (3 atoms, 7×7×7 k-mesh, bands at 3 k-points): 11 s on 16 vCPUs (AMD EPYC).", "r²SCAN single point with band energies (3 atoms, 7×7×7 k-mesh, bands at 1 k-point): 3 s on 4 vCPUs (AMD EPYC).", "HSE06 single point, 2 runs (cell with vacuum): 63 s (21 atoms, 20 k-points) and 1.9 min (30 atoms, 16 k-points) on 16 vCPUs (AMD EPYC).", "Together these used 6.2 vCPU-hours.", "These runs were for 5 cuts of its faces together."]}}